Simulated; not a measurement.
{"property": "binding of a point defect to a dislocation", "host": "C", "host_structure": "diamond-cubic", "dislocation": "Lomer edge dislocation", "burgers_vector": "1/2⟨110⟩, 2.52 Å long", "line": "⟨110⟩", "glide_plane": "{001}", "form": "5/7 ring (rings as seen along the line)", "defect": "interstitial Na", "series": ["Interstitials at the Lomer edge dislocation in diamond, by defect", "Interstitial Na at the dislocations of diamond, by dislocation", "Interstitial Na at the Lomer edge dislocation in diamond-cubic elements, by host"], "definition": "The defect's energy in the perfect crystal less that at its best place found at the core, each over the same cell without it, so that a positive value means attraction. The defect is defined by the atoms added and removed, and may take any shape. The main value has the Fermi level at the middle of each method's own gap, and on each side the charge that HSE06 makes stable there, among those found. The cores' own bands keep their filling.", "cell": "A periodic cell of 560 atoms, 10.1 Å long along the line, has two straight dislocations of opposite sign. Each lies 12 Å from the nearest other, and the cell was strained to cancel its mean stress, except along the line. One dislocation takes the defect.", "method": "Plane-wave PAW DFT in our DFT code, at 0 K, with no vibrations or spin–orbit coupling. Every run has a cutoff of 330 eV (the middle of its fade, and below the program's default for many elements) and Gaussian smearing of 0.01 eV. r²SCAN relaxed the structures, at its own lattice. The values in HSE06 and a dielectric-dependent r²SCAN hybrid (17.3% exact exchange, which is 1/ε∞ in r²SCAN) are single points on those. Each supercell's energy follows our DFT code's search for lower electronic states, magnetic ones included. The reference is a perfect supercell of 576 atoms with the same length along the line. Forces are under 0.02 eV/Å, at the k-point (¼, ¼, ¼). Charged cells have Kumagai and Oba's correction, with r²SCAN's static permittivity (a mean of 5.8), and the two cells are aligned by the potential at the atoms farthest from the cores. A charge counts only where our own test finds its carriers bound to the defect, and not spread through the cell or along a core. A carrier that only a hybrid's own relaxation would trap is missed.", "search": "At the core the learned potential PET-MAD made 91 relaxations, from unlike hollows and other places and from random leaps. At each charge of the main search another learned potential relaxed 71 starts. In 240 more in all, the interstitial had changed places with a near atom. DFT relaxed 10 structures: the lowest of those, and at other charges its own lowest. The perfect crystal was searched likewise, with 3 in DFT.", "known_errors": "This kind of calculation missed its small check against measurements. In Si, r²SCAN binds neutral O 44% and neutral B 90% more strongly than measured, and neutral Au 53% more weakly, though measurements average over sites. A weaker check of sites, mostly against images of nitride alloys, passed with 9 of 10: in eight cases in GaN, AlN and diamond (four from one experiment) r²SCAN puts the solute on the observed side of the core, as its size alone would, and in GaN it picks the dislocation that gathers more Al, but not the one that gathers more Mg. Binding energies in other hosts, and the charge levels, are unchecked. In 15 repeats, a cell with 1.8 times the atoms changed r²SCAN's binding by 0.025 eV (3%) on average, and by up to 0.08 eV (20%) for a charged dopant in GaAs. In 5, a longer line changed it by 0.016 eV (1%) on average. In 29 random cases, two searches from different seeds, one twice as wide and neither with exchanges of atoms, gave main values within 0.05 eV in 25. For a vacancy and an interstitial in SiC they differed by 0.6 and 0.7 eV (19 and 66%). In 6 cases the energy at some charge differed by over 0.1 eV, so the other charges and the levels are less sure. On 67 bindings in 14 semiconductors, r²SCAN in VASP differed by 0.024 eV (2%) on average, and at most by 0.18 eV (43%), for Cu in InP. That leaves out five in which VASP ended in another spin state, and those in which it gave no value. In 58 tests of r²SCAN, PBEsol and RPBE on small cells, these settings gave forces within 0.5% of those at 600 eV with the default cores.", "doubts": ["Some of these results are doubtful; see the notes after them."], "charge": {"at_the_core": 0, "in_the_perfect_crystal": 1}, "binding_energy_eV": {"r²SCAN": 10.11, "HSE06": 9.96, "dielectric-dependent r²SCAN hybrid": 10.19}, "agreement": "All find attraction. They span 0.23 eV, or 2% of their mean size.", "by_charge": {"+1": {"r²SCAN at the core": "13 C at 1.96–2.34 Å, 0.0 μB", "r²SCAN in the perfect crystal": "10 C at 1.73–1.92 Å, 0.0 μB", "binding_eV": {"r²SCAN": 9.44, "HSE06": 9.31}}, "0": {"r²SCAN at the core": "13 C at 1.94–2.41 Å, 1.0 μB", "r²SCAN in the perfect crystal": "10 C at 1.73–2.03 Å, 1.0 μB", "binding_eV": {"r²SCAN": 11.11, "HSE06": 11.16}}, "−1": {"r²SCAN at the core": "11 C at 1.95–2.27 Å, 0.0 μB", "r²SCAN in the perfect crystal": "10 C at 1.74–2.09 Å, 0.0 μB", "binding_eV": {"r²SCAN": 12.53, "HSE06": 12.55}}, "−2": {"r²SCAN at the core": "11 C at 1.94–2.33 Å, 1.0 μB, but not stable while the clean core is neutral, so the core itself may hold these carriers", "r²SCAN in the perfect crystal": "not calculated"}, "−3": {"r²SCAN at the core": "8 C at 2.00–2.41 Å, 0.0 μB, but not stable while the clean core is neutral, so the core itself may hold these carriers", "r²SCAN in the perfect crystal": "not calculated"}}, "charge_levels": {"about": "Transitions between the charges that count, in eV above the perfect crystal's valence edge, so with no shallow, hydrogen-like ones. HSE06 has only the charges that r²SCAN makes stable in or near its gap, at the core or in the crystal. The core's are given only within the window in which the clean core stays neutral, as judged by the clean array's bands and by opening a bond to trap two carriers.", "r²SCAN": {"crystal's_gap": 4.38, "in_the_perfect_crystal": {"+1/0": 3.2, "0/−1": 3.87}, "window": [0.05, 3.5], "at_the_core": {"+1/0": 1.52, "0/−1": 2.46}, "binding_eV_with_the_Fermi_level_at_the_window's_ends": [9.44, 12.16]}, "HSE06": {"crystal's_gap": 5.29, "in_the_perfect_crystal": {"+1/0": 3.85, "0/−1": 4.44}, "window": [0.03, 4.49], "at_the_core": {"+1/0": 1.99, "0/−1": 3.04}, "binding_eV_with_the_Fermi_level_at_the_window's_ends": [9.31, 12.56]}}, "by_place": {"about": "r²SCAN's binding at each unlike place that it relaxed, with the charge +1 there and in the perfect crystal. ", "columns": ["x from the core's middle (Å)", "y", "the clean site's volume (% over the crystal's)", "nearest atoms", "binding (eV)"], "rows": [[0.0, 0.2, 11.7, "13 C at 1.96–2.34 Å", 9.44], [0.0, -0.3, 13.7, "11 C at 1.92–2.25 Å", 9.26]]}, "structures_in_r²SCAN": {"about": "Of the main states. Atoms are given in Å from the guest, with z along the line, and at the core y normal to {001}. The crystal's nearest neighbours are 1.54 Å apart. An interstitial's clean site is the six nearest atoms of the clean cell. A Löwdin charge depends on its basis, and suits only a comparison of the two places.", "clean_core": {"period_ang": 2.52, "in_5.03_ang_of_line": {"rings_of_3_4_5_or_7_atoms": {"5": 4, "7": 4}, "atoms_without_their_four_usual_neighbours": {}}, "shortest_and_longest_bonds_ang": {"C–C": [1.44, 1.79]}, "least_and_greatest_bond_angle_deg": [98, 129]}, "at_the_core": {"ang_from_the_core's_middle": 0.1, "side": "level with its middle", "clean_site's_Voronoi_volume_percent_over_the_crystal's": 11.7, "electron's_potential_energy_at_the_clean_site_over_the_far_atoms'_eV": -0.13, "nearest_atoms": "13 C at 1.94–2.41 Å", "host_atoms_that_moved_over_0.3_bonds": 0, "Lowdin_charge_e": 0.82, "moment_added_to_the_cell_muB": 1.0, "guest's_Hirshfeld_moment_muB": 0.03, "atoms": ["Na 0.00 0.00 0.00", "C -0.41 -1.90 0.00", "C 1.84 -0.63 0.00", "C -1.79 -0.85 0.00", "C 0.81 1.33 -1.29", "C 0.81 1.33 1.29", "C -0.91 1.30 -1.29", "C -0.91 1.30 1.29", "C 1.80 0.18 -1.27", "C 1.80 0.18 1.27", "C -1.86 0.11 -1.27", "C -1.86 0.11 1.27", "C 1.04 2.14 0.00", "C -1.16 2.12 0.00"]}, "in_the_perfect_crystal": {"nearest_atoms": "10 C at 1.73–1.92 Å", "host_atoms_that_moved_over_0.3_bonds": 0, "Lowdin_charge_e": 0.86, "moment_added_to_the_cell_muB": 0.0, "charge_correction_eV": 0.21, "atoms": ["Na 0.00 0.00 0.00", "C -0.01 -1.73 0.00", "C 1.63 0.58 0.00", "C -0.82 0.58 1.41", "C -0.82 0.58 -1.41", "C 1.56 -1.10 0.00", "C -0.79 -1.10 1.35", "C -0.79 -1.10 -1.35", "C 0.78 1.11 -1.35", "C 0.78 1.11 1.35", "C -1.57 1.11 0.00"]}}, "notes_on_the_results": {"doubts": ["So whatever happens over about 5 Å from a core may owe more to the cell than to a lone dislocation."]}, "run_times": ["r²SCAN relaxation of the host alone in the dipole's cell, with a search for lower electronic states, in our DFT code (560 atoms): 339 s on 8 vCPUs (AMD EPYC).", "a search of a defect's sites and shapes, with the learned potential PET-MAD, 2 runs (560 to 576 atoms): 384 to 708 s each on 16 vCPUs (AMD EPYC, Intel Xeon).", "r²SCAN relaxation of the defect in the dipole's cell, with a search for lower electronic states, in our DFT code, 10 runs (561 atoms): 15 to 49 s each on one H100.", "relaxations with a learned potential, and not DFT, 19 runs (561 to 577 atoms): 7 to 36 s each on one shared H100.", "r²SCAN relaxation of the host after the guest has left, in the dipole's cell, with a search for lower electronic states, in our DFT code, 2 runs (560 atoms): 15 to 61 s each on one H100.", "HSE06 single point of the defect in the dipole's cell, with a search for lower electronic states, in our DFT code, 5 runs (561 atoms): 23 to 27 s each on one H100.", "HSE06 single point of the host alone in the dipole's cell, with a search for lower electronic states, in our DFT code (560 atoms): 21 s on one H200.", "r²SCAN relaxation of carriers that the clean core traps, in the dipole's cell, with a search for lower electronic states, in our DFT code, 2 runs (560 atoms): 445 to 2,390 s each on 8 vCPUs (AMD EPYC).", "dielectric-dependent r²SCAN hybrid single point of the defect in the dipole's cell, with a search for lower electronic states, in our DFT code (561 atoms): 27 s on one H100.", "dielectric-dependent r²SCAN hybrid single point of the host alone in the dipole's cell, with a search for lower electronic states, in our DFT code (560 atoms): 33 s on one H200.", "r²SCAN relaxation of the host alone in the perfect supercell, with a search for lower electronic states, in our DFT code (576 atoms): 261 s on 8 vCPUs (AMD EPYC).", "r²SCAN relaxation of the defect in the perfect supercell, with a search for lower electronic states, in our DFT code, 3 runs (577 atoms): 14 to 24 s each on one H100.", "HSE06 single point of the defect in the perfect supercell, with a search for lower electronic states, in our DFT code, 3 runs (577 atoms): 23 to 26 s each on one H100.", "HSE06 single point of the host alone in the perfect supercell, with a search for lower electronic states, in our DFT code (576 atoms): 25 s on one H200.", "dielectric-dependent r²SCAN hybrid single point of the defect in the perfect supercell, with a search for lower electronic states, in our DFT code (577 atoms): 29 s on one H100.", "dielectric-dependent r²SCAN hybrid single point of the host alone in the perfect supercell, with a search for lower electronic states, in our DFT code (576 atoms): 42 s on one H200."]}